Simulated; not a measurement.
{"material": "amorphous Si₇₃C₂₇ at 2.199 g/cm³", "nominal_atomic_percent": {"C": 27.0, "Si": 73.0}, "how_its_cells_were_made": "Learned potentials (NEPs) cooled 6 melts of about 100 atoms (starting temperature 2800 to 3400 K) at 6.2 to 110 K/ps, at the stated density. Of several coolings of each, the amorphous one of lowest energy was annealed by the learned potential PET-MAD. The amorphous ones were 6 from the NEP fitted to PBEsol. VASP, in r²SCAN+rVV10 without spin, then relaxed each glass's atoms at 0 K. Springs hindered gas molecules from forming while it was hot. The density is an input. So fast a quench leaves far more dangling bonds than a real film has, and the composition may really crystallise or unmix.", "cell": "Number 3 of 6. One cell's values scatter about the glass's.", "atoms_in_the_cell": {"C": 27, "Si": 73}, "structure": {"method": "A learned potential's quench, last relaxed in r²SCAN+rVV10 by our DFT code.", "cubic_cell_side_angstrom": 12.149, "positions_angstrom": {"C": [[8.07, 0.73, 7.73], [11.51, 8.69, 3.14], [2.82, 2.42, 5.12], [9.21, 7.77, 4.3], [6.45, 11.11, 0.6], [7.72, 6.88, 0.42], [6.58, 0.61, 10.31], [11.79, 10.53, 0.68], [11.96, 3.74, 4.37], [9.11, 2.46, 10.17], [9.82, 0.46, 2.12], [9.27, 11.83, 11.52], [8.25, 9.09, 10.85], [9.51, 1.7, 5.07], [9.06, 4.77, 4.88], [1.17, 8.18, 10.97], [6.43, 2.96, 8.38], [10.81, 5.82, 2.59], [9.58, 10.88, 4.43], [7.01, 2.32, 0.25], [0.16, 1.1, 3.86], [9.24, 3.57, 1.08], [11.05, 9.81, 9.89], [10.65, 7.83, 0.21], [1.07, 6.55, 1.39], [3.15, 10.57, 6.87], [8.89, 9.71, 1.69]], "Si": [[9.73, 9.31, 3.32], [6.46, 9.69, 11.34], [4.1, 5.97, 0.05], [4.15, 10.29, 5.21], [11.74, 9.14, 11.56], [11.53, 7.33, 1.8], [3.9, 2.56, 3.55], [9.77, 0.93, 6.82], [10.28, 1.98, 1.26], [10.37, 0.46, 3.86], [2.14, 9.66, 10.15], [7.71, 1.74, 9.26], [0.92, 11.97, 0.42], [4.82, 3.03, 9.55], [10.56, 6.24, 11.35], [3.74, 0.19, 3.02], [9.24, 6.01, 3.56], [5.49, 1.75, 11.43], [8.56, 7.76, 9.5], [10.18, 1.3, 11.09], [0.34, 10.98, 9.37], [6.54, 1.7, 6.9], [9.98, 10.76, 6.26], [5.97, 8.18, 2.84], [10.69, 4.74, 1.08], [1.37, 10.17, 7.39], [3.87, 5.17, 10.01], [0.96, 2.63, 9.14], [7.33, 5.03, 5.4], [7.15, 10.31, 2.15], [3.67, 8.39, 3.57], [3.09, 1.67, 8.61], [7.68, 11.36, 4.25], [7.38, 3.48, 1.73], [7.62, 1.6, 4.8], [10.89, 8.24, 8.78], [0.29, 6.76, 9.97], [7.53, 0.33, 11.92], [8.38, 3.38, 11.53], [11.97, 2.66, 2.81], [5.92, 7.55, 0.45], [3.87, 11.53, 8.34], [9.99, 11.17, 1.01], [1.3, 0.0, 2.82], [0.22, 0.87, 10.51], [2.04, 6.22, 3.03], [6.3, 3.28, 3.85], [6.61, 9.91, 5.83], [8.89, 8.38, 0.36], [4.74, 12.04, 0.73], [11.14, 7.69, 4.77], [7.98, 11.0, 7.98], [3.47, 9.02, 8.19], [9.29, 10.5, 10.17], [1.56, 4.7, 10.3], [8.1, 5.77, 11.07], [6.73, 6.37, 9.19], [6.0, 11.18, 9.44], [7.39, 7.69, 4.88], [10.26, 3.46, 5.27], [11.54, 9.04, 6.64], [3.89, 1.88, 6.44], [3.1, 4.37, 1.96], [2.2, 7.47, 0.26], [7.43, 5.89, 1.96], [2.94, 10.81, 12.09], [12.08, 5.57, 4.01], [0.89, 2.33, 5.19], [11.62, 2.45, 7.2], [7.11, 4.58, 7.78], [0.51, 9.95, 2.32], [2.65, 9.26, 1.66], [1.0, 4.7, 0.71]]}}, "density": {"method": "It's an input.", "g_per_cm3": 2.2}, "pressure": {"method": "The static pressure at that density, in r²SCAN+rVV10 by our DFT code.", "known_error": "It was within 1.5 GPa of VASP's in 19 films. It depends on the quench, and isn't a prediction of a deposited film's stress.", "gpa": -5.4}, "thermal_conductivity": {"method": "Calculated by the harmonic theory of Allen and Feldman, in r²SCAN+rVV10 without spin, by our plane-wave PAW DFT code. That relaxed the cell's atoms again at its volume, to 0.003 eV/Å, and found its force constants by perturbation theory, at 500 eV and the k-point (¼, ¼, ¼). They were interpolated to 4×4×4 wavevectors. The long-ranged forces of the Born charges are left out in this cell, where the filled and empty levels at that k-point, which may be a defect's, lie within 0.5 eV, and the levels there are smeared by 0.05 eV. A mode's diffusivity sums its couplings to the others by the heat flux, and we gave that sum's delta function a Gaussian's standard deviation of 1.2 meV, which is four spacings of the lower half of the modes. The modes have Bose–Einstein statistics, and the structure is frozen at every temperature. Anharmonicity, the long free paths of sound waves, any electrons' heat and a film's interfaces are left out.", "known_error": "It failed its check, and can read far too low. For 17 films of silicon nitride, silicon and carbon at room temperature, it gave a median 0.7 of the measured value, and 0.4 to 1.0 for eight in ten. It told them apart no better than one constant does. Hydrogenated silicon came out at a third of the measured value, and a bulk diamond-like carbon at under a tenth. Three carbon films read 0.8 to 1.5 at room temperature, and 0.4 to 0.9 at 100 K.", "at_300_k_w_per_m_k": 0.625, "along_x_y_and_z_at_300_k_w_per_m_k": [0.602, 0.663, 0.609], "by_temperature_w_per_m_k": {"100 K": 0.333, "150 K": 0.466, "200 K": 0.546, "250 K": 0.594, "300 K": 0.625, "400 K": 0.659, "500 K": 0.677, "600 K": 0.687}}, "notes_on_the_results": {"remarks": ["The cells that count have small voids, as 4% of their volume lies over 2.5 Å from any atom."]}, "run_times": ["r²SCAN+rVV10 relaxation, perturbation theory and Allen–Feldman sums in our DFT code (100 atoms): 700 s on 16 vCPUs (AMD EPYC)."]}